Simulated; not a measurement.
{"formula": "PuRh2", "space_group": "Fd-3m", "property": "orbital make-up of the electronic states", "method": {"name": "r²SCAN, with Löwdin's projections of the states", "program": "our DFT code", "known_error": "In our tests on 61 crystals, our DFT code and VASP agreed within 0.05 eV on a centre and 1 point on a share nine times in ten, but another choice of orbitals often changes a share by 10 to 60% of itself, and typically moves a centre by 0.1 eV, or by 0.3 for an early metal's d and 0.7 for a metal's p."}, "notes": ["Our DFT code projects the states on free atoms' orbitals, made orthogonal by Löwdin's method, and our own script averages over energy, so counts and shares are approximate.", "A shell's centre is the mean energy of the middle 80% of its filled states, over all its element's atoms, and its marks are the means around their 10% and 90% points. Its count includes its share of the bonds, so a formally empty shell has one too.", "Energies are from the Fermi level, and states are counted down to −12 eV, or −17 for Pu 6d. A shell may have gaps between its marks, so its centre is a mean and needn't be a level. Weight in a distant band can pull a mark far out, and the centre too.", "In reality the 5f states of Pu are much changed by spin–orbit coupling and by correlation, which are left out, so their figures are only a rough guide.", "Densities of states are of both spins, and are converged to about 5%, except beside narrow peaks and in dips. Those at the Fermi level are averaged over about 0.1 eV, so beside a steep edge they take in its tail.", "The rest of the states lies in shells that aren't named, such as most elements' outer s, or in no orbital, as between the atoms. Most metals' empty p shells aren't projected on, so their neighbours' counts and shares take in part of that weight.", "The d shell of Pu is wide enough to take in part of the neighbours' states, so its weight in the filled states and at the Fermi level can be too high.", "The remaining notes are on the crystal's structure and ground state.", "A partly filled 5f shell has several states in r²SCAN, and a calculation can end in one that is up to 0.1 eV per atom above the lowest, with another gap and another ranking of the magnetic orders. In our tests, r²SCAN's volumes for metals with moments on plutonium ran from 6% too small to 10% too large.", "The ground state's moments on plutonium are the spins alone, without the orbital moments that spin–orbit coupling brings. The real moments on plutonium, and their order, may be quite different, and in many such metals they vanish.", "DFT can miss strong correlation in the 5f bands of plutonium, so the real states at the Fermi level may be quite different.", "r²SCAN can give a metal moments that are too large, or that the real one lacks, and can choose the wrong order."], "caution": "The crystal's structure or ground state is in some doubt; see the notes after the results.", "values": {"filled_shells": {"Pu 6d": {"electrons_per_atom": 2.4, "centre_eV": -2.84, "lower_mark_eV": -4.7, "upper_mark_eV": -0.8}, "Pu 5f": {"electrons_per_atom": 5.3, "centre_eV": -1.24, "lower_mark_eV": -2.5, "upper_mark_eV": -0.3}, "Rh 4d": {"electrons_per_atom": 8.2, "centre_eV": -2.65, "lower_mark_eV": -4.5, "upper_mark_eV": -0.8}}, "states_at_the_fermi_level_per_eV_per_atom": 1.13, "mean_states_per_eV_per_atom_in_ranges_from_the_fermi_level": {"−1.5 to 0 eV": 1.91, "−0.3 to 0 eV": 1.26, "0 to 0.3 eV": 1.52, "0 to 1.5 eV": 1.02}, "shares_at_the_fermi_level_percent": {"Pu 5f": 52, "Rh 4d": 35, "Pu 6d": 9, "the rest": 4}, "states_at_the_fermi_level_per_eV_per_atom_of_its_element": {"Pu 6d": 0.3, "Pu 5f": 1.74, "Rh 4d": 0.59}}, "structure": {"origin_choice": 2, "cell": {"a": 7.519}, "sites": [["Pu", "8a", 0.125, 0.125, 0.125], ["Rh", "16d", 0.5, 0.5, 0.5]], "relaxed_in": "r²SCAN", "starting_structure": "a measured one from the Crystallography Open Database"}, "ground_state": {"method": "r²SCAN", "program": "our DFT code", "energy_above_hull_meV_per_atom": 0, "magnetic_order": "ferromagnetic", "kind_of_order_is_decided_in_this_method": false}, "notes_on_the_results": {"notes": ["Within 1.5 eV of the Fermi level the density of states, per eV and atom and averaged over about 0.1 eV, is highest (3.17) at −1.30 eV. It stays above half of that from −2.12 to −0.98 eV, which reaches beyond those 1.5 eV. Within 1.5 eV of the Fermi level it is lowest (0.44) at +1.15 eV.", "The remaining notes are on the crystal's structure and ground state.", "The magnetic order is undecided, since an order that lay near or below parallel spins in rougher runs has no final run on this structure.", "A distortion to a lower symmetry shifts atoms by up to 0.03 Å, which is averaged out in the structure that is given.", "Spin–orbit coupling takes the ground state's density of states at the Fermi level from 1.13 to 1.44 per eV per atom. So large a change may come from a sharp peak, and is then unreliable."]}, "run_times": {"this_property": ["Our DFT code, r²SCAN single point with density of states, with its SCF unconverged (24 atoms, 140 k-points, 819-point k-mesh for the density of states, spin-polarised): 8.3 min on 16 vCPUs (AMD EPYC).", "Our DFT code, r²SCAN single point with density of states (24 atoms, 140 k-points, 819-point k-mesh for the density of states, spin-polarised): 36 min on 32 vCPUs (Intel Xeon).", "Together these used 21 vCPU-hours."]}}